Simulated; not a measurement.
{"formula": "Cu12As4S13", "space_group": "I-43m", "property": "Raman spectrum", "method": {"name": "harmonic modes at Γ, from force constants by displacements in r²SCAN", "program": "The DFT code, with our own scripts for the modes and their symmetries", "known_error": "In our tests on 8 metals, half of 23 measured Raman lines were met within 2.1%, but three were 13 to 15% off."}, "notes": ["Only a few kinds of bond are examined in naming a mode's motion, so it may also stretch others.", "The lines' areas aren't calculated.", "Scattering by magnons is left out.", "The k-points can move a metal's low modes far: in our tests a denser mesh raised one by half in one metal, and made a large imaginary one real in another.", "Wavevectors q are in the reciprocal axes of the conventional cell."], "caution": "Some of these results are doubtful; see the notes after them.", "structure": {"cell": {"a": 10.147}, "sites": [["Cu", "12d", 0.25, 0.5, 0], ["Cu", "12e", 0.2218, 0, 0], ["As", "8c", 0.2366, 0.2366, 0.2366], ["S", "2a", 0, 0, 0], ["S", "24g", 0.1199, 0.1199, 0.6399]], "relaxed_in": "r²SCAN", "starting_structure": "a calculated one from the Materials Project"}, "values": {"lines_allowed_by_symmetry": 23, "strongest_line_cm-1": null, "strongest_line_percent_of_area": null, "strongest_line_efficiency_1e-9_per_cm_per_sr": null, "total_efficiency_1e-9_per_cm_per_sr": null, "lines": [{"frequency_cm-1": 6, "symmetry": "T2", "kinetic_energy_and_motion": "Cu 93%"}, {"frequency_cm-1": 44, "symmetry": "T2", "kinetic_energy_and_motion": "Cu 71%, S 22%"}, {"frequency_cm-1": 81, "symmetry": "T2", "kinetic_energy_and_motion": "Cu 52%, As 28%, S 19%"}, {"frequency_cm-1": 87, "symmetry": "E", "kinetic_energy_and_motion": "Cu 72%, S 17%"}, {"frequency_cm-1": 97, "symmetry": "T2", "kinetic_energy_and_motion": "Cu 76%"}, {"frequency_cm-1": 111, "symmetry": "E", "kinetic_energy_and_motion": "As 54%, Cu 30%, S 16%"}, {"frequency_cm-1": 127, "symmetry": "T2", "kinetic_energy_and_motion": "Cu 72%, As 20%"}, {"frequency_cm-1": 131, "symmetry": "A1", "kinetic_energy_and_motion": "As 46%, Cu 38%, S 16%"}, {"frequency_cm-1": 162, "symmetry": "T2", "kinetic_energy_and_motion": "Cu 59%, As 32%"}, {"frequency_cm-1": 173, "symmetry": "E", "kinetic_energy_and_motion": "Cu 75%, As 18%"}, {"frequency_cm-1": 179, "symmetry": "T2", "kinetic_energy_and_motion": "Cu 58%, As 37%"}, {"frequency_cm-1": 189, "symmetry": "A1", "kinetic_energy_and_motion": "Cu 54%, As 40%"}, {"frequency_cm-1": 264, "symmetry": "T2", "kinetic_energy_and_motion": "S 76%, Cu 18%; stretches Cu–S"}, {"frequency_cm-1": 267, "symmetry": "E", "kinetic_energy_and_motion": "S 83%, Cu 15%; stretches Cu–S"}, {"frequency_cm-1": 293, "symmetry": "T2", "kinetic_energy_and_motion": "S 85%; stretches Cu–S"}, {"frequency_cm-1": 307, "symmetry": "T2", "kinetic_energy_and_motion": "S 80%, Cu 19%; stretches Cu–S"}, {"frequency_cm-1": 316, "symmetry": "E", "kinetic_energy_and_motion": "S 94%; stretches Cu–S"}, {"frequency_cm-1": 320, "symmetry": "A1", "kinetic_energy_and_motion": "S 94%; stretches Cu–S"}, {"frequency_cm-1": 325, "symmetry": "T2", "kinetic_energy_and_motion": "S 91%; stretches Cu–S"}, {"frequency_cm-1": 341, "symmetry": "T2", "kinetic_energy_and_motion": "S 78%; stretches Cu–S and As–S"}, {"frequency_cm-1": 364, "symmetry": "E", "kinetic_energy_and_motion": "S 85%; stretches As–S"}, {"frequency_cm-1": 365, "symmetry": "T2", "kinetic_energy_and_motion": "S 82%; stretches As–S and Cu–S"}, {"frequency_cm-1": 382, "symmetry": "A1", "kinetic_energy_and_motion": "S 85%; stretches As–S"}], "optical_modes_by_where_symmetry_allows_them": {"Raman": "4A1 + 6E", "Raman and infrared": "13T2", "neither Raman nor infrared": "2A2 + 9T1"}}, "ground_state": {"method": "r²SCAN", "program": "dft", "energy_above_hull_meV_per_atom": 15, "magnetic_order": "ferromagnetic", "kind_of_order_is_decided_in_this_method": false}, "notes_on_the_results": {"notes": ["In r²SCAN the crystal has no gap, so any laser would be in resonance.", "The lowest frequency is too near zero to tell whether the crystal would distort, since for such a vibration a real one under 20 cm⁻¹ can't be told from an imaginary one.", "Its harmonic spectrum, by frozen waves, leaves it unsettled whether any mode is imaginary. The lowest came out at 21i cm⁻¹ at q = (2/3, 0, 0).", "The remaining notes are on the crystal's structure and ground state.", "The magnetic order is undecided, since the lowest states are too close to rank with confidence. DFT often gives a metal weak moments that the real one lacks, so this one's may not be real.", "The ground state's Fermi level lies about 0.3 eV below a gap of about 1.3 eV, with 2 holes between them for every 29 atoms."]}, "run_times": {"this_property": ["r²SCAN finite-difference Γ-point phonons with their ground state (29 atoms, 6×6×6 k-mesh, spin-polarised): 1.9 h on 16 vCPUs (Intel Xeon)."]}}